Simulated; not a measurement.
{"formula": "La6Sb2Te3S", "space_group": "C2/m", "property": "relaxed structure and formation energy", "method": {"name": "r²SCAN+rVV10", "program": "dft"}, "notes": ["A learned potential took the relaxation's first steps, and DFT finished it. No distortion of lower symmetry was looked for, except any that an order of spins or orbitals brings, so the crystal may be unstable against one.", "The values with spin–orbit coupling rest on a further run, with no atom moved. All the others leave it out.", "The hull is built from a list of measured and predicted phases of these elements, in the same method. Most of those were relaxed by a learned potential and then loosely by DFT, which in a few left the potential's cell as it was.", "The states at the Fermi level are averaged over about 0.1 eV.", "A label such as La1 counts that element's sites, in the structure's order.", "The formation energy is relative to double hcp La, rhombohedral Sb, trigonal Te and orthorhombic S₈.", "Our list of phases has no other structure of this formula, so none was compared."], "structure": {"cell": {"a": 19.781, "b": 4.503, "c": 9.08, "beta": 104}, "sites": [["La", "4i", 0.1531, 0, 0.5797], ["La", "4i", 0.1676, 0, 0.0791], ["La", "4i", 0.4995, 0, 0.7207], ["Sb", "4i", 0.3347, 0, 0.1683], ["Te", "2a", 0, 0, 0], ["Te", "4i", 0.3287, 0, 0.6638], ["S", "2c", 0, 0, 0.5]], "relaxed_in": "r²SCAN+rVV10", "before_relaxation": {"source": "a calculated one from the Alexandria database", "space_group": "C2/m", "cell": {"a": 19.838, "b": 4.511, "c": 9.119, "beta": 103.98}, "sites": [["La", "4i", 0.1531, 0, 0.5795], ["La", "4i", 0.1676, 0, 0.0796], ["La", "4i", 0.4992, 0, 0.7208], ["Sb", "4i", 0.3348, 0, 0.1683], ["Te", "2a", 0, 0, 0], ["Te", "4i", 0.3286, 0, 0.6636], ["S", "2c", 0, 0, 0.5]]}}, "values": {"formation_energy_eV_per_atom": -1.843, "energy_above_hull_meV_per_atom": 27, "cohesive_energy_eV_per_atom": 5.31, "band_gap_eV": 0.0, "states_at_fermi_level_per_eV_per_atom": 0.36, "unenhanced_sommerfeld_coefficient_mJ_per_K2_per_mol_of_atoms": 0.86, "density_g_per_cm3": 6.31, "volume_Å3_per_atom": 32.7, "magnetic_order": "none", "formation_energy_with_spin_orbit_eV_per_atom": -1.842, "band_gap_with_spin_orbit_eV": 0.0, "states_at_fermi_level_with_spin_orbit_per_eV_per_atom": 0.37, "dimensions_of_bonding": 3, "is_polar": false, "nearest_neighbours_Å": {"La–S": 2.94, "La–Sb": 3.17, "La–Te": 3.22}, "neighbours": {"La1": "1 S at 2.94 Å, 2 Sb at 3.18 Å and 3 Te (2 at 3.24 and 1 at 3.37 Å) [LaSTe₃, with angles of 83, 88, 96 and 179°]", "La2": "3 Sb (2 at 3.17 and 1 at 3.21 Å) and 3 Te (1 at 3.22 and 2 at 3.23 Å)", "La3": "2 S at 3.02 Å, 1 Sb at 3.19 Å, 3 Te (1 at 3.29 and 2 at 3.39 Å) and 1 La at 4.01 Å", "Sb": "6 La at 3.17 to 3.21 Å [octahedron, angles 83 to 94°]", "Te1": "6 La (2 at 3.22 and 4 at 3.39 Å) [TeLa₆ octahedron, angles 83 to 97°]", "Te2": "6 La at 3.23 to 3.37 Å [TeLa₆ octahedron, angles 80 to 97°]", "S": "6 La (2 at 2.94 and 4 at 3.02 Å) [SLa₆ octahedron, angles 83 to 97°]"}, "lowest_mixture_of_other_formulas": [{"formula": "La3SbTe2", "space_group": "Immm", "share_of_atoms": 0.5, "formation_energy_eV_per_atom": -1.768, "structure_is_from": "Alexandria"}, {"formula": "La2SbTe", "space_group": "R-3m", "share_of_atoms": 0.333, "formation_energy_eV_per_atom": -1.725, "structure_is_by_analogy": true}, {"formula": "LaS", "space_group": "Fm-3m", "share_of_atoms": 0.167, "formation_energy_eV_per_atom": -2.466, "structure_is_from": "the Materials Project"}], "energy_above_that_mixture_meV_per_atom": 27}, "notes_on_the_results": {"notes": ["Through its 3 Te and 1 S, La1 shares edges with 5 La, and corners with 10 La (La–S/Te–La 88 to 180°). Through its 3 Te, La2 shares edges with 3 La, and corners with 9 La (La–Te–La 88 to 180°). Through its 3 Te and 2 S, La3 shares edges with 8 La, and corners with 9 La (La–S/Te–La 89 to 180°). That count leaves out Sb.", "No lower state came from starting with parallel or opposed spins."], "on_the_method": {"known_error": "On compounds with a large volume per atom in our tests, it missed measured formation enthalpies by 0.06 eV per atom and volumes by 1.7% on average. Its competing phases and elements may have used any of our builds. Put on one zero, their energies agreed within 0.13 meV per atom in nine of ten, but about one magnetic run in fifty ended in another state."}}, "run_times": {"relaxation_and_ground_state": ["The learned potential PET-MAD, first guess at the structure, which DFT may not use (12 atoms): 17 s on 4 vCPUs (AMD EPYC).", "r²SCAN+rVV10 single point (12 atoms, 24 k-points, spin-polarised): 34 s on 4 vCPUs (AMD EPYC).", "r²SCAN+rVV10 single point, 11 runs: from 7 s (12 atoms, 108 k-points, light settings) to 26 s (12 atoms, 96 k-points, spin-polarised, light settings) on 16 vCPUs (AMD EPYC), summing to 2.8 min.", "r²SCAN+rVV10 relaxation (12 atoms, 108 k-points, 4 steps): 13 s on 16 vCPUs (AMD EPYC).", "r²SCAN+rVV10 single point with band energies (12 atoms, 135 k-points, bands at 196 k-points): 21 s on 16 vCPUs (AMD EPYC).", "r²SCAN+rVV10 single point with density of states (12 atoms, 80 k-points, 640-point k-mesh for the density of states): 19 s on 16 vCPUs (AMD EPYC).", "r²SCAN+rVV10+SOC single point with density of states (12 atoms, 80 k-points, 640-point k-mesh for the density of states): 1.9 min on 16 vCPUs (AMD EPYC).", "Together these used 93 vCPU-minutes."]}}